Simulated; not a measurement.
{"series": "MoF5* + H* → MoF4* + HF* on Mo₃Si(110)", "what_changes": "the layer that covers the face", "about": "These values are gathered from the members' own records, and the series may have further members that aren't given here. A pair of members is compared in the methods that have both. The methods disagree on it if two put it in opposite orders, each by more than any stated margin, and it's otherwise too close to tell if one is within that margin. Signs are counted likewise. A percentage is null where the mean size is within the margin. Agreement between methods doesn't show that they're right.", "quantities": [{"quantity": "the top above the reactants, in eV", "methods_and_checks": ["Plane-wave PAW DFT. rev-vdW-DF2 made the structures and vibrations, from starts that learned potentials proposed, and r²SCAN+rVV10, optB88-vdW and RPBE are single points on those structures. optB88-vdW is close kin to rev-vdW-DF2, so their agreement shows little. RPBE has no dispersion, so it binds large fragments too weakly, to the slab and to each other. A star marks what is adsorbed. Energies are electronic, with no zero-point energy unless they say so. PET-MAD ran with D3 dispersion. A covered cell keeps its whole layer, and no barrier to getting through that is counted. Against 15 barriers of small molecules on Ru, Rh, Ir and NiAl, derived from measurements (three are those of functionals that match molecular beams, one of them RPBE), the mean absolute error was 0.41 eV (46% of the mean size) in rev-vdW-DF2, 0.50 (55%) in r²SCAN+rVV10, 0.35 (39%) in optB88-vdW and 0.16 (18%) in RPBE. On average rev-vdW-DF2 put the 7 from the gas 0.56 eV (77%) too low, the 5 splittings on the surface 0.29 eV (31%) too low and the 3 recombinations 0.28 eV (22%) too high. In rev-vdW-DF2, 29 differences between them of over 0.2 eV (0.87 on average) were 58% off, and 86% had the right sign. So rev-vdW-DF2 missed our pass mark (0.2 eV and 25%, with differences under 50% off and 85% right in sign). RPBE met it. Trends between faces are barely tested. No measured case had a halogen, a precursor or a large ligand, or was on Mo or a silicide. That check is of clean faces. Among spectators only two values were checked, water's binding among O on Ru and CO's barrier to burning among O on Rh (with 0.44 of a layer, against the measured 0.5), and the mean absolute error was 0.18 eV (20% of the mean size) in rev-vdW-DF2, 0.33 (37%) in r²SCAN+rVV10, 0.18 (21%) in optB88-vdW and 0.27 (30%) in RPBE. These are too few for a pass."], "members": [{"member": "none", "rev-vdW-DF2": 1.22, "r²SCAN+rVV10": 1.27, "optB88-vdW": 1.24, "RPBE": 1.12}, {"member": "H*, 20 in the cell, or 14.8 a nm²", "note": "On the lowest proposed path DFT couldn't converge this step's saddle, so the barrier is only an estimate, which may be too high or too low. Its own record lists doubts. ", "r²SCAN+rVV10": 2.12, "optB88-vdW": 2.2, "RPBE": 1.95}]}]}